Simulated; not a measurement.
{"material": "amorphous Be₀.₆Hf₀.₄O₁.₄ on 4H-SiC", "family": "amorphous insulators on GaN and silicon carbide", "design": {"channel": "4H-SiC", "host": "Be", "guest": "Hf", "share": 0.4, "nitrogen": 0}, "what": "one periodic stack of amorphous Be₀.₆Hf₀.₄O₁.₄ and 4H-SiC(0001), with two interfaces", "formula": "Be27Hf18C120H24O75Si120", "method": "Quenched from the melt with the learned potential PET-MAD, and partly relaxed in r²SCAN with the channel's inner planes held. The barriers use this stack's line-up, HSE06 edges for the channel, and dielectric-dependent PBE0 edges for the vibrating glass. The channel is two mirrored halves, whose backs are capped with hydrogen and face each other across a gap.", "check_against_measurements": {"summary": "Barriers for holes were compared with 18 photoemission values from three groups, mostly of simple oxides on GaN. A change of insulator within one group's values was 0.63 eV off, against 1.03 eV for predicting no change, but among the metal oxides alone it was hardly better than predicting no change. Barriers for electrons failed the same check (1.6 eV off, no better than no change), and oxynitrides, the interface's own dipole and the other properties are unchecked.", "properties": {"barrier for holes": {"bar": "missed, with an error in a change of 0.63 eV, where 0.5 was allowed and predicting no change gives 1.03", "least_change_taken_as_resolved": "0.65 eV"}}, "failed": {"barrier for electrons": "an error in a change of 1.63 eV, against a bar of 0.50 and 1.60 for predicting no change"}}, "known_limit": "Against 12 measured cases on GaN and SiC, ten of this method's conduction edges were within about 0.8 eV, as often high as low. MgO's was about 3 eV too low, and that of an oxide of Al and Ti 1.5 eV too high. So a change in the barrier for electrons between insulators was no better than predicting none.", "caveats": ["By our own rule, a cell is partly crystallised if its cations' strongest Bragg peak is over half a perfect crystal's. Glassy ones have 0.15 to 0.4 of it, and some lie between.", "The hybrid's gaps of these glasses can miss those of real films by about 2 eV either way. Silica's is 9.9 eV against a measured 8.9 (Afanas'ev and Stesmans, 2000), and MgO's barriers on GaN are 2.3 eV for holes and 0.1 for electrons, against a measured 1.2 and 2.8 (Supardan and colleagues, 2019)."], "quench_ps": 15.0, "partly_crystallised": false, "strongest_bragg_peak_of_the_cations": 0.268, "barriers_ev": {"electrons": 1.513, "holes": 2.302}, "r2scan_gap_at_one_k_point_ev": 3.048, "largest_force_left_ev_angstrom": 0.098, "structure_from_learned_potential": {"lattice_angstrom": [[9.228, 5.328, 0.0], [-9.228, 5.328, 0.0], [0.0, 0.0, 43.649]], "sites_fractional": [["Si", 0.0004, 0.5036, 0.6278], ["Si", 0.1653, 0.8345, 0.6284], ["Si", 0.9993, 0.0022, 0.6266], ["Si", 0.1654, 0.3337, 0.6258], ["Si", 0.3324, 0.6686, 0.6275], ["Si", 0.3337, 0.1718, 0.6286], ["Si", 0.4962, 0.5031, 0.6276], ["Si", 0.6627, 0.8316, 0.6274], ["Si", 0.5033, 0.0014, 0.6308], ["Si", 0.668, 0.3371, 0.6279], ["Si", 0.8337, 0.6695, 0.6282], ["Si", 0.8326, 0.1639, 0.6278], ["C", 0.1672, 0.6695, 0.6133], ["C", 0.3358, 0.0031, 0.616], ["C", 0.1665, 0.1668, 0.6124], ["C", 0.3308, 0.5018, 0.6124], ["C", 0.4986, 0.8354, 0.6135], ["C", 0.4999, 0.3369, 0.6138], ["C", 0.6654, 0.6668, 0.614], ["C", 0.8306, 0.9974, 0.6127], ["C", 0.6665, 0.1672, 0.6146], ["C", 0.8344, 0.5036, 0.6133], ["C", 0.9998, 0.8353, 0.6134], ["C", 0.9975, 0.3337, 0.6138], ["Si", 0.1669, 0.6672, 0.5702], ["Si", 0.3342, 0.0007, 0.5712], ["Si", 0.1668, 0.1664, 0.5697], ["Si", 0.3329, 0.5004, 0.5697], ["Si", 0.4997, 0.8342, 0.5703], ["Si", 0.4998, 0.334, 0.5704], ["Si", 0.6665, 0.6665, 0.5703], ["Si", 0.8326, 0.9993, 0.5699], ["Si", 0.6663, 0.1662, 0.5708], ["Si", 0.8335, 0.5008, 0.5702], ["Si", 0.9999, 0.8335, 0.5702], ["Si", 0.9991, 0.3333, 0.5702], ["C", 0.1667, 0.5, 0.5558], ["C", 0.3333, 0.8333, 0.5558], ["C", 0.1667, 1.0, 0.5558], ["C", 0.3333, 0.3333, 0.5558], ["C", 0.5, 0.6667, 0.5558], ["C", 0.5, 0.1667, 0.5558], ["C", 0.6667, 0.5, 0.5558], ["C", 0.8333, 0.8333, 0.5558], ["C", 0.6667, 1.0, 0.5558], ["C", 0.8333, 0.3333, 0.5558], ["C", 0.0, 0.6667, 0.5558], ["C", 0.0, 0.1667, 0.5558], ["Si", 0.1667, 0.5, 0.5125], ["Si", 0.3333, 0.8333, 0.5125], ["Si", 0.1667, 1.0, 0.5125], ["Si", 0.3333, 0.3333, 0.5125], ["Si", 0.5, 0.6667, 0.5125], ["Si", 0.5, 0.1667, 0.5125], ["Si", 0.6667, 0.5, 0.5125], ["Si", 0.8333, 0.8333, 0.5125], ["Si", 0.6667, 1.0, 0.5125], ["Si", 0.8333, 0.3333, 0.5125], ["Si", 0.0, 0.6667, 0.5125], ["Si", 0.0, 0.1667, 0.5125], ["C", 0.1667, 0.6667, 0.498], ["C", 0.3333, 0.0, 0.498], ["C", 0.1667, 0.1667, 0.498], ["C", 0.3333, 0.5, 0.498], ["C", 0.5, 0.8333, 0.498], ["C", 0.5, 0.3333, 0.498], ["C", 0.6667, 0.6667, 0.498], ["C", 0.8333, 0.0, 0.498], ["C", 0.6667, 0.1667, 0.498], ["C", 0.8333, 0.5, 0.498], ["C", 0.0, 0.8333, 0.498], ["C", 0.0, 0.3333, 0.498], ["Si", 0.1667, 0.6667, 0.4548], ["Si", 0.3333, 0.0, 0.4548], ["Si", 0.1667, 0.1667, 0.4548], ["Si", 0.3333, 0.5, 0.4548], ["Si", 0.5, 0.8333, 0.4548], ["Si", 0.5, 0.3333, 0.4548], ["Si", 0.6667, 0.6667, 0.4548], ["Si", 0.8333, 0.0, 0.4548], ["Si", 0.6667, 0.1667, 0.4548], ["Si", 0.8333, 0.5, 0.4548], ["Si", 0.0, 0.8333, 0.4548], ["Si", 0.0, 0.3333, 0.4548], ["C", 1.0, 0.5, 0.4405], ["C", 0.1667, 0.8333, 0.4405], ["C", 0.0, 0.0, 0.4405], ["C", 0.1667, 0.3333, 0.4405], ["C", 0.3333, 0.6667, 0.4405], ["C", 0.3333, 0.1667, 0.4405], ["C", 0.5, 0.5, 0.4405], ["C", 0.6667, 0.8333, 0.4405], ["C", 0.5, 1.0, 0.4405], ["C", 0.6667, 0.3333, 0.4405], ["C", 0.8333, 0.6667, 0.4405], ["C", 0.8333, 0.1667, 0.4405], ["Si", 1.0, 0.5, 0.3971], ["Si", 0.1667, 0.8333, 0.3971], ["Si", 0.0, 0.0, 0.3971], ["Si", 0.1667, 0.3333, 0.3971], ["Si", 0.3333, 0.6667, 0.3971], ["Si", 0.3333, 0.1667, 0.3971], ["Si", 0.5, 0.5, 0.3971], ["Si", 0.6667, 0.8333, 0.3971], ["Si", 0.5, 1.0, 0.3971], ["Si", 0.6667, 0.3333, 0.3971], ["Si", 0.8333, 0.6667, 0.3971], ["Si", 0.8333, 0.1667, 0.3971], ["C", 0.1667, 0.6667, 0.3826], ["C", 0.3333, 0.0, 0.3826], ["C", 0.1667, 0.1667, 0.3826], ["C", 0.3333, 0.5, 0.3826], ["C", 0.5, 0.8333, 0.3826], ["C", 0.5, 0.3333, 0.3826], ["C", 0.6667, 0.6667, 0.3826], ["C", 0.8333, 0.0, 0.3826], ["C", 0.6667, 0.1667, 0.3826], ["C", 0.8333, 0.5, 0.3826], ["C", 0.0, 0.8333, 0.3826], ["C", 0.0, 0.3333, 0.3826], ["H", 0.1667, 0.6667, 0.3581], ["H", 0.3333, 0.0, 0.3581], ["H", 0.1667, 0.1667, 0.3581], ["H", 0.3333, 0.5, 0.3581], ["H", 0.5, 0.8333, 0.3581], ["H", 0.5, 0.3333, 0.3581], ["H", 0.6667, 0.6667, 0.3581], ["H", 0.8333, 0.0, 0.3581], ["H", 0.6667, 0.1667, 0.3581], ["H", 0.8333, 0.5, 0.3581], ["H", 0.0, 0.8333, 0.3581], ["H", 0.0, 0.3333, 0.3581], ["Si", 0.9981, 0.4994, 0.0007], ["Si", 0.1607, 0.8332, 0.001], ["Si", 0.9972, 0.9968, 0.0011], ["Si", 0.1696, 0.3345, 0.9988], ["Si", 0.3298, 0.6648, 0.9995], ["Si", 0.3298, 0.1669, 0.999], ["Si", 0.4963, 0.5008, 0.9989], ["Si", 0.6655, 0.836, 0.9989], ["Si", 0.4939, 0.9994, 0.9999], ["Si", 0.6662, 0.3367, 0.0001], ["Si", 0.8307, 0.6673, 0.9997], ["Si", 0.8362, 0.1671, 0.001], ["C", 0.1658, 0.6678, 0.0141], ["C", 0.3288, 0.0003, 0.0145], ["C", 0.1635, 0.1664, 0.014], ["C", 0.332, 0.5007, 0.0141], ["C", 0.4974, 0.8325, 0.0133], ["C", 0.4983, 0.3345, 0.0136], ["C", 0.6635, 0.6674, 0.0133], ["C", 0.8313, 0.9989, 0.015], ["C", 0.6659, 0.1675, 0.0131], ["C", 0.8321, 0.5017, 0.0147], ["C", 0.9961, 0.8316, 0.0153], ["C", 0.0025, 0.3342, 0.0143], ["Si", 0.1668, 0.667, 0.0576], ["Si", 0.3324, 0.0003, 0.0576], ["Si", 0.1661, 0.1669, 0.0574], ["Si", 0.3331, 0.5001, 0.0575], ["Si", 0.4996, 0.8329, 0.0572], ["Si", 0.4997, 0.3337, 0.0572], ["Si", 0.666, 0.6668, 0.0572], ["Si", 0.8328, 0.9996, 0.0579], ["Si", 0.6664, 0.1669, 0.0573], ["Si", 0.833, 0.5005, 0.0578], ["Si", 0.9993, 0.8329, 0.0581], ["Si", 0.0009, 0.3334, 0.0576], ["C", 0.1667, 0.5, 0.072], ["C", 0.3333, 0.8333, 0.072], ["C", 0.1667, 1.0, 0.072], ["C", 0.3333, 0.3333, 0.072], ["C", 0.5, 0.6667, 0.072], ["C", 0.5, 0.1667, 0.072], ["C", 0.6667, 0.5, 0.072], ["C", 0.8333, 0.8333, 0.072], ["C", 0.6667, 1.0, 0.072], ["C", 0.8333, 0.3333, 0.072], ["C", 0.0, 0.6667, 0.072], ["C", 0.0, 0.1667, 0.072], ["Si", 0.1667, 0.5, 0.1154], ["Si", 0.3333, 0.8333, 0.1154], ["Si", 0.1667, 1.0, 0.1154], ["Si", 0.3333, 0.3333, 0.1154], ["Si", 0.5, 0.6667, 0.1154], ["Si", 0.5, 0.1667, 0.1154], ["Si", 0.6667, 0.5, 0.1154], ["Si", 0.8333, 0.8333, 0.1154], ["Si", 0.6667, 1.0, 0.1154], ["Si", 0.8333, 0.3333, 0.1154], ["Si", 0.0, 0.6667, 0.1154], ["Si", 0.0, 0.1667, 0.1154], ["C", 0.1667, 0.6667, 0.1298], ["C", 0.3333, 0.0, 0.1298], ["C", 0.1667, 0.1667, 0.1298], ["C", 0.3333, 0.5, 0.1298], ["C", 0.5, 0.8333, 0.1298], ["C", 0.5, 0.3333, 0.1298], ["C", 0.6667, 0.6667, 0.1298], ["C", 0.8333, 0.0, 0.1298], ["C", 0.6667, 0.1667, 0.1298], ["C", 0.8333, 0.5, 0.1298], ["C", 0.0, 0.8333, 0.1298], ["C", 0.0, 0.3333, 0.1298], ["Si", 0.1667, 0.6667, 0.1731], ["Si", 0.3333, 0.0, 0.1731], ["Si", 0.1667, 0.1667, 0.1731], ["Si", 0.3333, 0.5, 0.1731], ["Si", 0.5, 0.8333, 0.1731], ["Si", 0.5, 0.3333, 0.1731], ["Si", 0.6667, 0.6667, 0.1731], ["Si", 0.8333, 0.0, 0.1731], ["Si", 0.6667, 0.1667, 0.1731], ["Si", 0.8333, 0.5, 0.1731], ["Si", 0.0, 0.8333, 0.1731], ["Si", 0.0, 0.3333, 0.1731], ["C", 1.0, 0.5, 0.1873], ["C", 0.1667, 0.8333, 0.1873], ["C", 0.0, 0.0, 0.1873], ["C", 0.1667, 0.3333, 0.1873], ["C", 0.3333, 0.6667, 0.1873], ["C", 0.3333, 0.1667, 0.1873], ["C", 0.5, 0.5, 0.1873], ["C", 0.6667, 0.8333, 0.1873], ["C", 0.5, 1.0, 0.1873], ["C", 0.6667, 0.3333, 0.1873], ["C", 0.8333, 0.6667, 0.1873], ["C", 0.8333, 0.1667, 0.1873], ["Si", 1.0, 0.5, 0.2307], ["Si", 0.1667, 0.8333, 0.2307], ["Si", 0.0, 0.0, 0.2307], ["Si", 0.1667, 0.3333, 0.2307], ["Si", 0.3333, 0.6667, 0.2307], ["Si", 0.3333, 0.1667, 0.2307], ["Si", 0.5, 0.5, 0.2307], ["Si", 0.6667, 0.8333, 0.2307], ["Si", 0.5, 1.0, 0.2307], ["Si", 0.6667, 0.3333, 0.2307], ["Si", 0.8333, 0.6667, 0.2307], ["Si", 0.8333, 0.1667, 0.2307], ["C", 0.1667, 0.6667, 0.2452], ["C", 0.3333, 0.0, 0.2452], ["C", 0.1667, 0.1667, 0.2452], ["C", 0.3333, 0.5, 0.2452], ["C", 0.5, 0.8333, 0.2452], ["C", 0.5, 0.3333, 0.2452], ["C", 0.6667, 0.6667, 0.2452], ["C", 0.8333, 0.0, 0.2452], ["C", 0.6667, 0.1667, 0.2452], ["C", 0.8333, 0.5, 0.2452], ["C", 0.0, 0.8333, 0.2452], ["C", 0.0, 0.3333, 0.2452], ["H", 0.1667, 0.6667, 0.2697], ["H", 0.3333, 0.0, 0.2697], ["H", 0.1667, 0.1667, 0.2697], ["H", 0.3333, 0.5, 0.2697], ["H", 0.5, 0.8333, 0.2697], ["H", 0.5, 0.3333, 0.2697], ["H", 0.6667, 0.6667, 0.2697], ["H", 0.8333, 0.0, 0.2697], ["H", 0.6667, 0.1667, 0.2697], ["H", 0.8333, 0.5, 0.2697], ["H", 0.0, 0.8333, 0.2697], ["H", 0.0, 0.3333, 0.2697], ["O", 0.1554, 0.8287, 0.6658], ["Hf", 0.8985, 0.2679, 0.8325], ["O", 0.5121, 0.3457, 0.9033], ["O", 0.2011, 0.1881, 0.909], ["O", 0.1721, 0.3238, 0.7619], ["O", 0.5392, 0.1251, 0.8664], ["O", 0.9621, 0.466, 0.8522], ["O", 0.6435, 0.4849, 0.722], ["O", 0.0272, 0.2053, 0.7121], ["O", 0.4681, 0.9872, 0.9635], ["O", 0.387, 0.6655, 0.7741], ["O", 0.3208, 0.5241, 0.907], ["O", 0.8573, 0.1871, 0.7577], ["Be", 0.4687, 0.5985, 0.8901], ["Hf", 0.2451, 0.4867, 0.8009], ["Hf", 0.0074, 0.1512, 0.8908], ["O", 0.2216, 0.1011, 0.779], ["O", 0.8393, 0.1365, 0.6649], ["Be", 0.8153, 0.3034, 0.7468], ["O", 0.9991, 0.6774, 0.7125], ["O", 0.2011, 0.3454, 0.9605], ["Hf", 0.8504, 0.3395, 0.9347], ["O", 0.8065, 0.1395, 0.8695], ["O", 0.5232, 0.0005, 0.6689], ["Be", 0.3634, 0.6271, 0.7382], ["Be", 0.8778, 0.1274, 0.7261], ["Be", 0.7006, 0.9871, 0.6809], ["Hf", 0.9237, 0.7492, 0.7792], ["Hf", 0.6511, 0.4935, 0.9312], ["O", 0.488, 0.5053, 0.9609], ["O", 0.888, 0.8397, 0.7345], ["Be", 0.5172, 0.0362, 0.9299], ["Be", 0.2358, 0.2275, 0.944], ["O", 0.7083, 0.1493, 0.8103], ["Be", 0.4313, 0.986, 0.6986], ["O", 0.2715, 0.3221, 0.8118], ["O", 0.4522, 0.0438, 0.7737], ["Hf", 0.2607, 0.9651, 0.7515], ["O", 0.1792, 0.0197, 0.7141], ["Be", 0.0127, 0.1767, 0.6778], ["O", 0.8412, 0.6805, 0.666], ["Be", 0.4917, 0.8247, 0.7902], ["O", 0.8512, 0.1612, 0.9633], ["Be", 0.2867, 0.2748, 0.7762], ["O", 0.6857, 0.8622, 0.9609], ["O", 0.6979, 0.6589, 0.7735], ["Hf", 0.3687, 0.1539, 0.8876], ["Be", 0.9808, 0.8451, 0.877], ["O", 0.9793, 0.9774, 0.9632], ["Hf", 0.6418, 0.4389, 0.7824], ["O", 0.0155, 0.9996, 0.8641], ["Be", 0.012, 0.2604, 0.7765], ["Hf", 0.7995, 0.4909, 0.6968], ["O", 0.9763, 0.8971, 0.8077], ["Be", 0.3275, 0.3514, 0.6763], ["O", 0.297, 0.0917, 0.8435], ["O", 0.3385, 0.6702, 0.6656], ["O", 0.9476, 0.6981, 0.8625], ["O", 0.9905, 0.4854, 0.9639], ["Be", 0.4302, 0.7533, 0.8458], ["O", 0.3192, 0.6507, 0.9609], ["O", 0.4567, 0.87, 0.8215], ["O", 0.337, 0.2006, 0.6656], ["Hf", 0.0029, 0.8574, 0.6949], ["Be", 0.4795, 0.4112, 0.7292], ["O", 0.4693, 0.5105, 0.665], ["Be", 0.4891, 0.6693, 0.6801], ["O", 0.833, 0.6771, 0.9619], ["O", 0.0887, 0.2981, 0.8558], ["O", 0.4811, 0.8726, 0.9166], ["O", 0.009, 0.5181, 0.665], ["O", 0.8498, 0.5655, 0.8053], ["Be", 0.7669, 0.0735, 0.7866], ["O", 0.5278, 0.7416, 0.8706], ["O", 0.6767, 0.2954, 0.7596], ["Hf", 0.4974, 0.0988, 0.8212], ["O", 0.3186, 0.1729, 0.9623], ["Be", 0.3243, 0.5063, 0.9451], ["O", 0.2178, 0.5251, 0.7219], ["O", 0.8318, 0.5003, 0.9122], ["O", 0.0361, 0.4042, 0.7965], ["O", 0.1384, 0.8242, 0.963], ["Hf", 0.1215, 0.0943, 0.8213], ["Be", 0.8497, 0.0101, 0.9524], ["Hf", 0.6824, 0.7998, 0.7428], ["O", 0.4466, 0.3778, 0.7638], ["O", 0.1657, 0.3173, 0.6632], ["Be", 0.9637, 0.6564, 0.8977], ["O", 0.9497, 0.1367, 0.8044], ["Be", 0.5376, 0.1622, 0.7489], ["O", 0.6505, 0.9101, 0.7763], ["Hf", 0.1673, 0.6513, 0.6966], ["O", 0.5026, 0.6797, 0.7175], ["O", 0.3199, 0.8455, 0.7164], ["Hf", 0.2733, 0.7986, 0.9332], ["Hf", 0.642, 0.8394, 0.9122], ["O", 0.1336, 0.6607, 0.9024], ["O", 0.0001, 0.0119, 0.6647], ["O", 0.6417, 0.8241, 0.6652], ["Be", 0.9771, 0.8233, 0.9468], ["O", 0.3287, 0.3256, 0.7116], ["O", 0.4482, 0.1249, 0.7181], ["Be", 0.6717, 0.1389, 0.8831], ["O", 0.2839, 0.5969, 0.8417], ["O", 0.3453, 0.9982, 0.9146], ["Be", 0.3222, 0.1645, 0.7021], ["O", 0.7405, 0.9846, 0.7151], ["Hf", 0.144, 0.4988, 0.8793], ["Be", 0.1733, 0.3381, 0.7257], ["O", 0.0089, 0.3392, 0.9096], ["O", 0.9842, 0.8076, 0.9117], ["O", 0.6128, 0.6402, 0.9092], ["O", 0.6781, 0.3508, 0.6646], ["O", 0.6783, 0.3535, 0.9622], ["O", 0.6667, 0.16, 0.918], ["O", 0.1204, 0.7847, 0.7695], ["Be", 0.9176, 0.58, 0.8392], ["O", 0.5572, 0.3061, 0.8161], ["O", 0.8764, 0.3869, 0.7186], ["O", 0.8434, 0.9997, 0.9161]]}, "structure_after_r2scan": {"lattice_angstrom": [[9.228, 5.328, 0.0], [-9.228, 5.328, 0.0], [0.0, 0.0, 43.649]], "sites_fractional": [["Si", 0.0016, 0.5023, 0.6279], ["Si", 0.1667, 0.8336, 0.6282], ["Si", 0.0007, 0.0006, 0.6267], ["Si", 0.1679, 0.3331, 0.6259], ["Si", 0.3342, 0.6677, 0.6274], ["Si", 0.3348, 0.1701, 0.6284], ["Si", 0.498, 0.502, 0.6274], ["Si", 0.6638, 0.8315, 0.6268], ["Si", 0.4997, 0.0001, 0.6302], ["Si", 0.6693, 0.3355, 0.6283], ["Si", 0.8345, 0.668, 0.6284], ["Si", 0.8342, 0.1625, 0.6282], ["C", 0.1684, 0.6682, 0.6135], ["C", 0.3341, 0.0018, 0.615], ["C", 0.1673, 0.166, 0.6125], ["C", 0.3325, 0.5011, 0.6124], ["C", 0.4994, 0.8347, 0.6134], ["C", 0.5015, 0.3357, 0.6139], ["C", 0.6668, 0.6663, 0.614], ["C", 0.8322, 0.9969, 0.6128], ["C", 0.6676, 0.166, 0.615], ["C", 0.8352, 0.5022, 0.6135], ["C", 0.0004, 0.8338, 0.6136], ["C", 0.999, 0.3327, 0.6142], ["Si", 0.1672, 0.6671, 0.5703], ["Si", 0.3337, 0.0004, 0.5709], ["Si", 0.1669, 0.1661, 0.5698], ["Si", 0.333, 0.5002, 0.5697], ["Si", 0.4996, 0.8338, 0.5703], ["Si", 0.5002, 0.3338, 0.5705], ["Si", 0.6667, 0.6662, 0.5703], ["Si", 0.8328, 0.9992, 0.5699], ["Si", 0.6667, 0.1661, 0.571], ["Si", 0.8337, 0.5006, 0.5704], ["Si", 0.0, 0.8333, 0.5702], ["Si", 0.9993, 0.3331, 0.5704], ["C", 0.1667, 0.5, 0.5558], ["C", 0.3333, 0.8333, 0.5558], ["C", 0.1667, 1.0, 0.5558], ["C", 0.3333, 0.3333, 0.5558], ["C", 0.5, 0.6667, 0.5558], ["C", 0.5, 0.1667, 0.5558], ["C", 0.6667, 0.5, 0.5558], ["C", 0.8333, 0.8333, 0.5558], ["C", 0.6667, 1.0, 0.5558], ["C", 0.8333, 0.3333, 0.5558], ["C", 0.0, 0.6667, 0.5558], ["C", 0.0, 0.1667, 0.5558], ["Si", 0.1667, 0.5, 0.5125], ["Si", 0.3333, 0.8333, 0.5125], ["Si", 0.1667, 1.0, 0.5125], ["Si", 0.3333, 0.3333, 0.5125], ["Si", 0.5, 0.6667, 0.5125], ["Si", 0.5, 0.1667, 0.5125], ["Si", 0.6667, 0.5, 0.5125], ["Si", 0.8333, 0.8333, 0.5125], ["Si", 0.6667, 1.0, 0.5125], ["Si", 0.8333, 0.3333, 0.5125], ["Si", 0.0, 0.6667, 0.5125], ["Si", 0.0, 0.1667, 0.5125], ["C", 0.1667, 0.6667, 0.498], ["C", 0.3333, 0.0, 0.498], ["C", 0.1667, 0.1667, 0.498], ["C", 0.3333, 0.5, 0.498], ["C", 0.5, 0.8333, 0.498], ["C", 0.5, 0.3333, 0.498], ["C", 0.6667, 0.6667, 0.498], ["C", 0.8333, 0.0, 0.498], ["C", 0.6667, 0.1667, 0.498], ["C", 0.8333, 0.5, 0.498], ["C", 0.0, 0.8333, 0.498], ["C", 0.0, 0.3333, 0.498], ["Si", 0.1667, 0.6667, 0.4548], ["Si", 0.3333, 0.0, 0.4548], ["Si", 0.1667, 0.1667, 0.4548], ["Si", 0.3333, 0.5, 0.4548], ["Si", 0.5, 0.8333, 0.4548], ["Si", 0.5, 0.3333, 0.4548], ["Si", 0.6667, 0.6667, 0.4548], ["Si", 0.8333, 0.0, 0.4548], ["Si", 0.6667, 0.1667, 0.4548], ["Si", 0.8333, 0.5, 0.4548], ["Si", 0.0, 0.8333, 0.4548], ["Si", 0.0, 0.3333, 0.4548], ["C", 1.0, 0.5, 0.4405], ["C", 0.1667, 0.8333, 0.4405], ["C", 0.0, 0.0, 0.4405], ["C", 0.1667, 0.3333, 0.4405], ["C", 0.3333, 0.6667, 0.4405], ["C", 0.3333, 0.1667, 0.4405], ["C", 0.5, 0.5, 0.4405], ["C", 0.6667, 0.8333, 0.4405], ["C", 0.5, 1.0, 0.4405], ["C", 0.6667, 0.3333, 0.4405], ["C", 0.8333, 0.6667, 0.4405], ["C", 0.8333, 0.1667, 0.4405], ["Si", 1.0, 0.5, 0.3971], ["Si", 0.1667, 0.8333, 0.3971], ["Si", 0.0, 0.0, 0.3971], ["Si", 0.1667, 0.3333, 0.3971], ["Si", 0.3333, 0.6667, 0.3971], ["Si", 0.3333, 0.1667, 0.3971], ["Si", 0.5, 0.5, 0.3971], ["Si", 0.6667, 0.8333, 0.3971], ["Si", 0.5, 1.0, 0.3971], ["Si", 0.6667, 0.3333, 0.3971], ["Si", 0.8333, 0.6667, 0.3971], ["Si", 0.8333, 0.1667, 0.3971], ["C", 0.1667, 0.6667, 0.3826], ["C", 0.3333, 0.0, 0.3826], ["C", 0.1667, 0.1667, 0.3826], ["C", 0.3333, 0.5, 0.3826], ["C", 0.5, 0.8333, 0.3826], ["C", 0.5, 0.3333, 0.3826], ["C", 0.6667, 0.6667, 0.3826], ["C", 0.8333, 0.0, 0.3826], ["C", 0.6667, 0.1667, 0.3826], ["C", 0.8333, 0.5, 0.3826], ["C", 0.0, 0.8333, 0.3826], ["C", 0.0, 0.3333, 0.3826], ["H", 0.1667, 0.6667, 0.3581], ["H", 0.3333, 0.0, 0.3581], ["H", 0.1667, 0.1667, 0.3581], ["H", 0.3333, 0.5, 0.3581], ["H", 0.5, 0.8333, 0.3581], ["H", 0.5, 0.3333, 0.3581], ["H", 0.6667, 0.6667, 0.3581], ["H", 0.8333, 0.0, 0.3581], ["H", 0.6667, 0.1667, 0.3581], ["H", 0.8333, 0.5, 0.3581], ["H", 0.0, 0.8333, 0.3581], ["H", 0.0, 0.3333, 0.3581], ["Si", 0.9989, 0.4976, 0.0009], ["Si", 0.1625, 0.832, 0.0012], ["Si", 0.999, 0.9956, 0.0012], ["Si", 0.1709, 0.333, 0.999], ["Si", 0.3313, 0.6636, 0.9997], ["Si", 0.3317, 0.1658, 0.9992], ["Si", 0.4981, 0.4994, 0.9992], ["Si", 0.6666, 0.8348, 0.9992], ["Si", 0.4948, 0.9976, 1.0], ["Si", 0.6676, 0.335, 0.0001], ["Si", 0.8324, 0.6661, 0.9998], ["Si", 0.8372, 0.1656, 0.001], ["C", 0.1667, 0.6663, 0.0141], ["C", 0.3304, 0.9993, 0.0146], ["C", 0.1649, 0.1651, 0.0141], ["C", 0.3333, 0.4996, 0.0143], ["C", 0.4987, 0.8315, 0.0135], ["C", 0.4999, 0.3333, 0.0137], ["C", 0.6651, 0.6666, 0.0133], ["C", 0.8328, 0.9979, 0.015], ["C", 0.6668, 0.1658, 0.0131], ["C", 0.8333, 0.5004, 0.0148], ["C", 0.9978, 0.8306, 0.0154], ["C", 0.0035, 0.3328, 0.0144], ["Si", 0.1669, 0.6666, 0.0576], ["Si", 0.3325, 0.0, 0.0576], ["Si", 0.1661, 0.1665, 0.0575], ["Si", 0.3333, 0.4999, 0.0575], ["Si", 0.4997, 0.8326, 0.0572], ["Si", 0.5, 0.3335, 0.0572], ["Si", 0.6662, 0.6666, 0.0571], ["Si", 0.8331, 0.9994, 0.0579], ["Si", 0.6665, 0.1665, 0.0572], ["Si", 0.8332, 0.5003, 0.0577], ["Si", 0.9995, 0.8327, 0.0581], ["Si", 0.0012, 0.333, 0.0576], ["C", 0.1667, 0.5, 0.072], ["C", 0.3333, 0.8333, 0.072], ["C", 0.1667, 1.0, 0.072], ["C", 0.3333, 0.3333, 0.072], ["C", 0.5, 0.6667, 0.072], ["C", 0.5, 0.1667, 0.072], ["C", 0.6667, 0.5, 0.072], ["C", 0.8333, 0.8333, 0.072], ["C", 0.6667, 1.0, 0.072], ["C", 0.8333, 0.3333, 0.072], ["C", 0.0, 0.6667, 0.072], ["C", 0.0, 0.1667, 0.072], ["Si", 0.1667, 0.5, 0.1154], ["Si", 0.3333, 0.8333, 0.1154], ["Si", 0.1667, 1.0, 0.1154], ["Si", 0.3333, 0.3333, 0.1154], ["Si", 0.5, 0.6667, 0.1154], ["Si", 0.5, 0.1667, 0.1154], ["Si", 0.6667, 0.5, 0.1154], ["Si", 0.8333, 0.8333, 0.1154], ["Si", 0.6667, 1.0, 0.1154], ["Si", 0.8333, 0.3333, 0.1154], ["Si", 0.0, 0.6667, 0.1154], ["Si", 0.0, 0.1667, 0.1154], ["C", 0.1667, 0.6667, 0.1298], ["C", 0.3333, 0.0, 0.1298], ["C", 0.1667, 0.1667, 0.1298], ["C", 0.3333, 0.5, 0.1298], ["C", 0.5, 0.8333, 0.1298], ["C", 0.5, 0.3333, 0.1298], ["C", 0.6667, 0.6667, 0.1298], ["C", 0.8333, 0.0, 0.1298], ["C", 0.6667, 0.1667, 0.1298], ["C", 0.8333, 0.5, 0.1298], ["C", 0.0, 0.8333, 0.1298], ["C", 0.0, 0.3333, 0.1298], ["Si", 0.1667, 0.6667, 0.1731], ["Si", 0.3333, 0.0, 0.1731], ["Si", 0.1667, 0.1667, 0.1731], ["Si", 0.3333, 0.5, 0.1731], ["Si", 0.5, 0.8333, 0.1731], ["Si", 0.5, 0.3333, 0.1731], ["Si", 0.6667, 0.6667, 0.1731], ["Si", 0.8333, 0.0, 0.1731], ["Si", 0.6667, 0.1667, 0.1731], ["Si", 0.8333, 0.5, 0.1731], ["Si", 0.0, 0.8333, 0.1731], ["Si", 0.0, 0.3333, 0.1731], ["C", 1.0, 0.5, 0.1873], ["C", 0.1667, 0.8333, 0.1873], ["C", 0.0, 0.0, 0.1873], ["C", 0.1667, 0.3333, 0.1873], ["C", 0.3333, 0.6667, 0.1873], ["C", 0.3333, 0.1667, 0.1873], ["C", 0.5, 0.5, 0.1873], ["C", 0.6667, 0.8333, 0.1873], ["C", 0.5, 1.0, 0.1873], ["C", 0.6667, 0.3333, 0.1873], ["C", 0.8333, 0.6667, 0.1873], ["C", 0.8333, 0.1667, 0.1873], ["Si", 1.0, 0.5, 0.2307], ["Si", 0.1667, 0.8333, 0.2307], ["Si", 0.0, 0.0, 0.2307], ["Si", 0.1667, 0.3333, 0.2307], ["Si", 0.3333, 0.6667, 0.2307], ["Si", 0.3333, 0.1667, 0.2307], ["Si", 0.5, 0.5, 0.2307], ["Si", 0.6667, 0.8333, 0.2307], ["Si", 0.5, 1.0, 0.2307], ["Si", 0.6667, 0.3333, 0.2307], ["Si", 0.8333, 0.6667, 0.2307], ["Si", 0.8333, 0.1667, 0.2307], ["C", 0.1667, 0.6667, 0.2452], ["C", 0.3333, 0.0, 0.2452], ["C", 0.1667, 0.1667, 0.2452], ["C", 0.3333, 0.5, 0.2452], ["C", 0.5, 0.8333, 0.2452], ["C", 0.5, 0.3333, 0.2452], ["C", 0.6667, 0.6667, 0.2452], ["C", 0.8333, 0.0, 0.2452], ["C", 0.6667, 0.1667, 0.2452], ["C", 0.8333, 0.5, 0.2452], ["C", 0.0, 0.8333, 0.2452], ["C", 0.0, 0.3333, 0.2452], ["H", 0.1667, 0.6667, 0.2697], ["H", 0.3333, 0.0, 0.2697], ["H", 0.1667, 0.1667, 0.2697], ["H", 0.3333, 0.5, 0.2697], ["H", 0.5, 0.8333, 0.2697], ["H", 0.5, 0.3333, 0.2697], ["H", 0.6667, 0.6667, 0.2697], ["H", 0.8333, 0.0, 0.2697], ["H", 0.6667, 0.1667, 0.2697], ["H", 0.8333, 0.5, 0.2697], ["H", 0.0, 0.8333, 0.2697], ["H", 0.0, 0.3333, 0.2697], ["O", 0.1575, 0.8263, 0.6659], ["Hf", 0.9062, 0.2633, 0.8329], ["O", 0.5181, 0.3429, 0.903], ["O", 0.2067, 0.1851, 0.9094], ["O", 0.1824, 0.3199, 0.7624], ["O", 0.5439, 0.1187, 0.8666], ["O", 0.9707, 0.4614, 0.8526], ["O", 0.6546, 0.4828, 0.723], ["O", 0.0415, 0.206, 0.7124], ["O", 0.4694, 0.982, 0.9635], ["O", 0.4021, 0.6614, 0.7741], ["O", 0.3285, 0.5203, 0.9076], ["O", 0.8687, 0.1827, 0.7578], ["Be", 0.477, 0.5944, 0.8908], ["Hf", 0.2559, 0.4823, 0.8009], ["Hf", 0.013, 0.1445, 0.8911], ["O", 0.228, 0.0957, 0.7792], ["O", 0.8488, 0.1352, 0.6654], ["Be", 0.8226, 0.2954, 0.7465], ["O", 0.0065, 0.6745, 0.7126], ["O", 0.2043, 0.3429, 0.9608], ["Hf", 0.8563, 0.3354, 0.9346], ["O", 0.812, 0.1375, 0.8702], ["O", 0.4994, 0.9972, 0.6672], ["Be", 0.3758, 0.6279, 0.7381], ["Be", 0.8952, 0.1228, 0.7272], ["Be", 0.7434, 0.9789, 0.6814], ["Hf", 0.9331, 0.7409, 0.7795], ["Hf", 0.6563, 0.4894, 0.9313], ["O", 0.4902, 0.5025, 0.9611], ["O", 0.8974, 0.8282, 0.7361], ["Be", 0.5186, 0.0322, 0.9299], ["Be", 0.2407, 0.2261, 0.9442], ["O", 0.7167, 0.1419, 0.8106], ["Be", 0.4284, 0.9813, 0.698], ["O", 0.2805, 0.3173, 0.8124], ["O", 0.4574, 0.036, 0.7737], ["Hf", 0.2665, 0.9597, 0.7514], ["O", 0.1849, 0.0161, 0.7141], ["Be", 0.0254, 0.1796, 0.6779], ["O", 0.8443, 0.678, 0.6664], ["Be", 0.5057, 0.8195, 0.7905], ["O", 0.854, 0.1588, 0.9634], ["Be", 0.2954, 0.2692, 0.7768], ["O", 0.6873, 0.8606, 0.9612], ["O", 0.7044, 0.6501, 0.7751], ["Hf", 0.3755, 0.1509, 0.8872], ["Be", 0.9875, 0.8395, 0.8771], ["O", 0.9809, 0.9748, 0.9633], ["Hf", 0.6521, 0.4312, 0.7825], ["O", 0.0218, 0.9937, 0.8644], ["Be", 0.0225, 0.258, 0.7771], ["Hf", 0.8092, 0.4881, 0.6965], ["O", 0.9841, 0.8893, 0.8078], ["Be", 0.3353, 0.3505, 0.6764], ["O", 0.3026, 0.0834, 0.8434], ["O", 0.3423, 0.6675, 0.6657], ["O", 0.9553, 0.6933, 0.8626], ["O", 0.9913, 0.4815, 0.9641], ["Be", 0.4373, 0.7456, 0.846], ["O", 0.3217, 0.6493, 0.9612], ["O", 0.4667, 0.8622, 0.8216], ["O", 0.3395, 0.198, 0.6656], ["Hf", 0.0095, 0.8537, 0.6946], ["Be", 0.4895, 0.4042, 0.7296], ["O", 0.4742, 0.5094, 0.665], ["Be", 0.4944, 0.668, 0.6801], ["O", 0.8362, 0.6748, 0.962], ["O", 0.0943, 0.2916, 0.8564], ["O", 0.4834, 0.8701, 0.9163], ["O", 0.0107, 0.5157, 0.6653], ["O", 0.8591, 0.5568, 0.8057], ["Be", 0.7795, 0.0679, 0.7871], ["O", 0.5328, 0.7357, 0.8713], ["O", 0.6834, 0.285, 0.7595], ["Hf", 0.5052, 0.0908, 0.8212], ["O", 0.3225, 0.171, 0.9626], ["Be", 0.3304, 0.5043, 0.9455], ["O", 0.2286, 0.5233, 0.7226], ["O", 0.8374, 0.4967, 0.9122], ["O", 0.0466, 0.3995, 0.7971], ["O", 0.1412, 0.8219, 0.9632], ["Hf", 0.128, 0.0871, 0.8212], ["Be", 0.8518, 0.0069, 0.9527], ["Hf", 0.692, 0.7884, 0.7438], ["O", 0.455, 0.3673, 0.7641], ["O", 0.1727, 0.3182, 0.6634], ["Be", 0.9704, 0.6511, 0.8978], ["O", 0.9573, 0.1315, 0.8046], ["Be", 0.5419, 0.1548, 0.749], ["O", 0.6647, 0.9049, 0.7768], ["Hf", 0.1733, 0.6461, 0.6968], ["O", 0.5134, 0.6797, 0.7173], ["O", 0.3235, 0.8403, 0.7168], ["Hf", 0.2766, 0.7966, 0.9333], ["Hf", 0.6448, 0.8361, 0.913], ["O", 0.1392, 0.6552, 0.9025], ["O", 0.0025, 0.0085, 0.665], ["O", 0.6497, 0.8255, 0.6651], ["Be", 0.9811, 0.8195, 0.947], ["O", 0.3393, 0.3246, 0.7118], ["O", 0.4513, 0.1211, 0.7187], ["Be", 0.6767, 0.1357, 0.8836], ["O", 0.2919, 0.5896, 0.842], ["O", 0.3494, 0.9974, 0.9149], ["Be", 0.3271, 0.1609, 0.7019], ["O", 0.7676, 0.9757, 0.7157], ["Hf", 0.1515, 0.4933, 0.8797], ["Be", 0.1854, 0.339, 0.7262], ["O", 0.0159, 0.3348, 0.9101], ["O", 0.9914, 0.8033, 0.9119], ["O", 0.6201, 0.6386, 0.9102], ["O", 0.6817, 0.3492, 0.6651], ["O", 0.6803, 0.3504, 0.9623], ["O", 0.669, 0.157, 0.9184], ["O", 0.1306, 0.7801, 0.7702], ["Be", 0.926, 0.5743, 0.8395], ["O", 0.5675, 0.299, 0.8163], ["O", 0.8867, 0.3862, 0.7193], ["O", 0.8467, 0.9958, 0.9164]]}, "definitions": "The barrier for holes is the channel's valence edge less the insulator's, and that for electrons is the insulator's conduction edge less the channel's. By our own rule, the glass's valence edge passes over one filled level for every 20 anions, which in oxides usually puts it 0.2 to 0.7 eV under the highest, and with nitrogen can put it further. Its conduction edge passes over up to as many empty levels that are spread over fewer than ten atoms.", "run_times": ["r²SCAN and HSE06 on the channel's crystal (8 atoms): 8 s on 16 vCPUs (Intel Xeon).", "melt, quench and vibrations of the glass with PET-MAD, 6 runs (120 atoms): 1,316 to 4,186 s each on 4 vCPUs (AMD EPYC, Intel Xeon).", "r²SCAN relaxation of the glass in the DFT code, 6 runs (120 atoms): 196 to 1,055 s each on 16 vCPUs (AMD EPYC, Intel Xeon).", "levels of the glass in the DFT code, once with HSE06 and twice with dielectric-dependent PBE0, 6 runs (120 atoms): 458 to 954 s each on 16 vCPUs (AMD EPYC, Intel Xeon).", "melt and quench of the insulator on the channel with PET-MAD, 10 runs (288 atoms): 1,137 to 2,599 s each on 16 vCPUs (AMD EPYC).", "r²SCAN relaxation of the stack in the DFT code, 10 runs (384 atoms): 212 to 496 s each on 16 vCPUs (Intel Xeon)."]}